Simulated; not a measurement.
{"formula": "La6P3SeS2", "space_group": "C2/m", "property": "plasma frequency and Fermi velocity", "method": {"name": "r²SCAN+rVV10", "program": "The DFT code and BoltzTraP2 26.3.1", "known_error": "In our tests on 28 metals, its plasma frequencies missed the measured ones by 13% in the median and were mostly too high, most of all in the magnets Fe and FeSn, at 1.7 and 2.6 times the measured."}, "notes": ["BoltzTraP2 interpolated the bands from 11827 irreducible k-points. The sums over the Fermi surface are at 300 K, without spin–orbit coupling. The plasma frequency is Drude's, unscreened. All electrons are taken to have one mean free path λ, which isn't calculated. Correlations that make electrons heavier are left out."], "values": {"plasma_frequency_eV": 4.12, "rms_fermi_velocity_1e5_m_per_s": 6.84, "resistivity_times_mean_free_path_1e-16_ohm_m2": 20.5, "lowest_plasma_frequency_eV": 3.99, "highest_plasma_frequency_eV": 4.27, "resistivity_times_mean_free_path_along_best_axis_1e-16_ohm_m2": 19.6, "resistivity_times_mean_free_path_along_worst_axis_1e-16_ohm_m2": 21.2}, "structure": {"cell": {"a": 18.493, "b": 4.233, "c": 8.491, "beta": 103.37}, "sites": [["La", "4i", 0.1655, 0, 0.0864], ["La", "4i", 0.1705, 0, 0.5814], ["La", "4i", 0.499, 0, 0.7598], ["P", "2a", 0, 0, 0], ["P", "4i", 0.3339, 0, 0.6673], ["Se", "2c", 0, 0, 0.5], ["S", "4i", 0.3328, 0, 0.1663]], "relaxed_in": "r²SCAN+rVV10", "starting_structure": "a calculated one from the Alexandria database"}, "ground_state": {"method": "r²SCAN+rVV10", "program": "dft", "energy_above_hull_meV_per_atom": 3, "magnetic_order": "none"}, "notes_on_the_results": {"notes": ["The plasma frequency is 4.27 eV at 4° from the normal to the bc plane, 4.09 along b and 3.99 at 4° from c, with a root mean square of 4.12. On their own k-mesh, these sums have 0.37 states per eV and atom at the Fermi level.", "The resistivity times λ is 19.6 × 10⁻¹⁶ Ω m² at 5° from the normal to the bc plane, 20.9 along b and 21.2 at 5° from c, with a harmonic mean of 20.5."]}, "run_times": {"this_property": ["r²SCAN+rVV10 single point with band energies, 20 runs (12 atoms, 135 k-points): from 18 s (bands at 80 k-points) to 82 s (bands at 1,326 k-points) on 16 vCPUs (AMD EPYC), summing to 18 min.", "BoltzTraP2, band interpolation and Boltzmann transport, 4 runs (12 atoms, 5 bands): from 3 s (80 irreducible k-points) to 10 s (1,453 irreducible k-points) on 4 vCPUs (AMD EPYC), summing to 22 s.", "BoltzTraP2, band interpolation and Boltzmann transport, 2 runs (12 atoms, 5 bands): 39 s (3,979 irreducible k-points) and 5.8 min (11,827 irreducible k-points) on 32 vCPUs.", "Together these used 8.2 vCPU-hours."]}}